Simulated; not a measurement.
{"film": "Mo", "face": "Mo(110)", "precursor": "MoH2(EtCp)2", "co_reactants": ["O3", "H2"], "abbreviations": {"EtCpH": "1-ethylcyclopentadiene, C7H10", "EtCp": "ethylcyclopentadienyl, C7H9"}, "about": "A calculated cycle of thermal atomic layer deposition (ALD), in growth on one face of the film itself, so it says nothing of nucleation on another material. Its values are calculated, and use a measurement only where they say so. The precursor and the process may never have been tried, and volatility wasn't calculated. * marks an adsorbed species, (g) a gas and (s) a solid. Formulas show which atoms are joined, and no multiple bonds.", "caveat": "In rev-vdW-DF2's tests of this slab with Cl, CO and an adatom, a finer k-mesh than the energies' moved an energy of adsorption by up to 0.03 eV (1.5%), a wider cell (where the site was the same) by 0.02 eV (0.8%), and more held layers by 0.02 eV (0.9%), where the percentages are of those energies' mean size. ", "series": ["Thermal ALD on Mo(110) with O3 and then H2, in which the metal's precursor changes", "Thermal ALD on Mo(110) from MoH2(EtCp)2, in which the co-reactant changes", "Thermal ALD from MoH2(EtCp)2 and O3 and then H2, in which the film or its face changes"], "conditions": "MoH2(EtCp)2 at 10 Pa for 2 s, then O3 at 100 Pa for 10 s, then H2 at 100 Pa for 10 s, each followed by 5 s in vacuum.", "method": {"slab": "The slab was cut from the crystal at rev-vdW-DF2's lattice (a = 3.149 Å), and is 6.7 Å thick, with its lowest 50% of atoms held.", "dft": "Plane-wave PAW DFT in our DFT code. Each adsorbed fragment and each step was calculated alone on a slab about 11 to 14 Å wide. Learned potentials proposed poses and paths, and rev-vdW-DF2 gave the structures and the adsorbates' harmonic vibrations. r²SCAN+rVV10, optB88-vdW and RPBE are single points on those. optB88-vdW is close kin to rev-vdW-DF2, so their agreement shows little. RPBE has no dispersion, and can leave a molecule unbound on those structures, which acts as a false barrier to its landing, so its kinetics means little for bulky precursors.", "network": "The steps were listed by rule: the loss of each ligand, the scissions of small fragments, chosen transfers of H and of ligands, and the ways to volatile products. A step outside that list may be faster. A metal complex or silane that any of our cycles doses is taken only in the pose in which it lands, even where a step makes it on the face. Some have a form that is lower by 0.2 to about 2 eV, so such a step can be far too slow. A larger ligand breaks down only by the one or two routes that a rough search with the learned potential PET-MAD found easiest, and takes H in one order. That choice matters: for one Ru precursor, adding other cycles' carbon fragments cut the growth 7 to 600 times, and the precursor's own deposition thousands of times.", "rates": "Harmonic transition-state theory, on the adsorbates' own modes less a saddle's lowest, with those under 50 cm⁻¹ raised to that, and ideal gases with their full entropy. There's no tunnelling, and equivalent paths count once. Diffusion and a molecule's landing in its adsorbed state are assumed to have no barrier. An atom joins or leaves a solid, with no barrier, as a bare adatom. On a flat face a lone one usually lies well above the solid, so the last ligand may leave more easily at a real step or island. A metal atom can also do so with one of the face's O, as at a kink, and in a further run with one halogen. Either can give etching, which may or may not be real. Where DFT's layers of a compound film's own elements, or of Al or Zn, gather into islands, atoms also pass straight between those and the solids, which can speed etching as well as growth, though a step's values are a lone adatom's. Other atoms first have to leave theirs.", "simulation": "Our own mean-field rate equations, with 15 sites a nm² and nothing fitted to measurements, ran from the clean face for up to 100 cycles. Residues can go on building up for thousands, so even a growth that isn't marked as still changing may later fall, or stop. By-products never return, one with a metal, Si or B but no C or H leaves no faster than its vapour pressure in that functional allows (where it isn't also a reactant, and the calculated solids and 100 Pa of O2 can make it up; RPBE's is often many powers of ten above the others', and can give false etching), and the face keeps its structure. In a cycle, residues stay on top and block the face, and a solid that their chemical potentials favour is only noted. The precursor was also run by itself, on the steps that all its cycles on this face share, and once more with its metal's carbides, nitrides, oxides and phosphides free to grow and one atomic layer of the film within reach. Any carbon of its own can also become graphite, with no barrier, in a third such run, and in no other. In those three its own O, and its N except on a nitride, are crowded as its other fragments are. No other solid has a surface of its own, so the model can miss the growth of an oxide that ends a real window. The cycles ended sooner only where they repeated exactly, or were very slow to integrate. Any others are marked as still changing if their deposit varied by over 5% plus 0.005 atoms a nm² in the last 30, unless they swing. A swing's mean can depend on the time steps. Bare foreign adatoms that are under 1e-20 a site name no solid, unless the face also holds islands of them, or bare carbon chains.", "crowding": "A fragment's binding weakens as in DFT's layers of it, or of one with the same two or more atoms other than H, and steeply beyond the densest, which a small cell can make too sharp for a large ligand. Any other, and NH3, is raised by the layer's spreading pressure times its van der Waals footprint, and if it's volatile by at most its binding. Any attraction in DFT's layers is left out, unless single atoms gather into islands. A gas with a calculated vapour pressure counts as volatile above 1e-4 Pa, a sharp switch that can itself start or stop the growth. Only this cycle's own layers lend their curves, so another cycle on this face may crowd the same fragment differently. A molecule that may lie on top of the layer takes almost no room, so one that evaporates slowly can pile up past a layer. A metal complex's saddle is raised as its reactants are, and any other by the mean of its two sides. There are no hydrogen bonds between unlike species, so NH3 and H2O are hindered too much. In 5678 of our rev-vdW-DF2 calculations of a fragment or a saddle in a layer of another, made after this rule was chosen, the mean rise was 0.52 eV, and 0.80 eV by this rule, whose mean error was 0.50 eV (77% of the rises' mean size). 40% of those layers were of O, CO, Cl or F, and 75% on pure metals. A full layer can jam, since a step's products need their whole size in it, which can give a false lack of growth. Growth can be very sensitive to those sizes: making one residue 7% smaller cut one cycle's a hundredfold, and giving fragments that differ only in H their own sizes, in place of one, moved some onsets by over 200 K, in several functionals alike. The model also assumes that H crowds only H, that bare metal atoms crowd only each other, that a co-reactant's own O, N, halogen, Si, B, Al or Zn species crowd only each other (but for O beside a halide or oxide precursor), and that all the rest crowd each other. In DFT's layers those groups do crowd each other. The assumption stands in for a real layer's defects and for reactions on top of it, so the groups' amounts can add up to more than a real face holds. One further run has a single group. Where a layer was calculated in two cells, and its lone fragment binds more strongly in the wider one than in the narrower, that gain counts as part of the crowding here, also for the fragments that take its curve, and so isn't in the printed steps."}, "checks_against_measurements": ["This model missed our pass mark against published processes (70% of each outcome right, and temperatures within 50 K, better than guessing their median and 75% in order). So did an earlier version, whose cases guided its changes. It ran at its own doses, on flat faces, and is fitted to no case, but wasn't built blind to any. Growth counted, self-limited or not, at any temperature that the paper tried, unless one foreign solid stayed favoured. The figures are rev-vdW-DF2's. Its new cases are too few for a pass. Of 6 processes that grew the metal, it grew it in 3, but all of those are just old cases with one more dose. In 6 that grew an oxide or a nitride, it grew no metal, but nothing else either. For 7 precursors, its temperatures of decomposition were a mean 219 K from the published ones (42% of the absolute temperature; +162 K with its sign), or 120 K (23%; +40 K) if their carbon can become graphite, against 85 K for guessing their median. Many of the published ones are only upper bounds, and one is disputed. On the old cases, which are no test of the changes, it grew the metal in 19 of the 24 that did (RPBE in 4, and rev-vdW-DF2 in 2 if every adsorbate crowds every other), and wrongly in 3 of the 11 that didn't. It was off by 78 K (16%; +58 K) in 18 lowest reported temperatures of growth, against 47 K for guessing, and by 267 K (50%; +255 K) in 8 of decomposition, or 126 K (24%; +37 K) with graphite, against 86 K. Temperatures outside 50 to 650 °C count as those ends, and without graphite 9 of the 15 precursors didn't decompose below 650 °C. Most of the processes that grew the metal burn the ligands of Ru, Rh or Ir, and none confirms the model's growth from a chloride, or of a silicide or an aluminide.", "Against the tabulated enthalpies of 26 whole reactions of 12 precursors (halides, carbonyls and RuO₄), for each molecule of precursor, the mean absolute error was 1.57 eV (47% of the mean size) in rev-vdW-DF2, 1.59 (47%) in r²SCAN+rVV10, 1.94 (57%) in optB88-vdW and 1.76 (52%) in RPBE. Every one was too far uphill in every method, so the methods' spread doesn't show this error. VASP repeated three of them in all but RPBE, and was a further 0.05 to 0.36 eV uphill (2% to 13% of the error). In rev-vdW-DF2, 93 differences between them of over 0.3 eV (5.1 on average) were 15% off, and 95% had the right sign. So rev-vdW-DF2 missed our pass mark (0.5 eV and 15%). For 3 that burn two precursors' ligands, the mean absolute error was 5.53 eV (8.9% of the mean size) in rev-vdW-DF2, 4.46 (7.1%) in r²SCAN+rVV10, 5.67 (9.1%) in optB88-vdW and 4.88 (7.8%) in RPBE. So rev-vdW-DF2 missed our pass mark (the same).", "Against 15 barriers of small molecules on Ru, Rh, Ir and NiAl, derived from measurements (three are those of functionals that match molecular beams, one of them RPBE), the mean absolute error was 0.41 eV (46% of the mean size) in rev-vdW-DF2, 0.50 (55%) in r²SCAN+rVV10, 0.35 (39%) in optB88-vdW and 0.16 (18%) in RPBE. On average rev-vdW-DF2 put the 7 from the gas 0.56 eV (77%) too low, the 5 splittings on the surface 0.29 eV (31%) too low and the 3 recombinations 0.28 eV (22%) too high. In rev-vdW-DF2, 29 differences between them of over 0.2 eV (0.87 on average) were 58% off, and 86% had the right sign. So rev-vdW-DF2 missed our pass mark (0.2 eV and 25%, with differences under 50% off and 85% right in sign). RPBE met it. Trends between faces are barely tested. No measured case had a halogen, a precursor or a large ligand, or was on Mo or a silicide.", "Against 9 binding energies of H, O and small molecules on Ru, Rh and Ir, derived from measurements, the mean absolute error was 0.33 eV (29% of the mean size) in rev-vdW-DF2, 0.49 (43%) in r²SCAN+rVV10, 0.33 (29%) in optB88-vdW and 0.29 (25%) in RPBE. In rev-vdW-DF2, all of them were too strong. RPBE's error is mostly that of NH₃ and two alkanes, which it binds too weakly or not at all. In rev-vdW-DF2, 7 differences between them of over 0.2 eV (0.61 on average) were 25% off, and 100% had the right sign. So rev-vdW-DF2 missed our pass mark (0.2 eV and 25%, with differences under 50% off and 85% right in sign). Trends between faces are barely tested. No measured case had a halogen, a precursor or a large ligand, or was on Mo or a compound."], "this_network": {"fragments": 95, "steps": {"with a saddle": 172, "with no saddle on their lowest proposed path": 1, "with an estimated top": 6, "dropped, since a fragment of theirs falls apart by itself": 2}, "layers": 11}, "how_steps_are_given": "Each functional's list is the reaction energy and the barrier (electronic, in eV), and log10 of the rate constant per second at 200, 300 and 400 °C. All are for the bare face, and count from reactants that lie apart, so crowding changes them. A rate is the constant times each reactant's coverage, and a landing's is for one site at its dose's pressure. The bonds and the prefactor are rev-vdW-DF2's, and the prefactor goes with the electronic barrier at 300 °C. The lists of fastest steps rank only scissions, chosen transfers and desorption, and not additions or most other reverse steps, which may be faster.", "cycle": {"simulation": "rev-vdW-DF2's at 400 °C", "outcome": "self-limited growth", "its last cycle's balance for each Mo atom, to two figures, without traces but with side reactions, which an endless supply of gas can make huge": "MoH2(EtCp)2(g) + 9.4e+06 O3(g) → Mo(s) + 14 CO2(g) + 9.3 H2(g) + 1.4e+07 O2(g) + 0.72 H2O(g)", "route": "One closed route along that cycle's net flows, for one unit of Mo. Others run beside it, so its net reaction needn't be the balance. On balance this route takes up no H2.", "net": {"reaction": "MoH2(EtCp)2(g) + 28/3 O3(g) → Mo(s) + 14 CO2(g) + 10 H2(g)", "electronic energy, and free energy at 200, 300 and 400 °C with each gas at 1 bar, in eV": {"rev-vdW-DF2": [-66.36, -75.87, -77.59, -79.32], "r²SCAN+rVV10": [-69.55, -79.05, -80.77, -82.5], "optB88-vdW": [-67.24, -76.75, -78.47, -80.2], "RPBE": [-67.79, -77.3, -79.01, -80.74]}, "agreement": "The functionals agree on the sign at 300 °C, where they differ by up to 3.18 eV, or 4% of its mean size.", "by_other_methods": {"about": "Enthalpy at 298 K, partly from measurement. The gases and the solid's free atoms are in each method, in Gaussians, with rev-vdW-DF2's vibrations. The atoms condense by their elements' measured enthalpies of sublimation (CRC Handbook, 2000), and a compound forms from its elements in rev-vdW-DF2. It has no spin–orbit coupling, whose lowering of a heavy atom would put deposition further downhill. No rate or simulation uses it. Against the tabulated enthalpies of 12 reductions of gaseous halides and oxides by H₂, the mean absolute error was 0.46 eV (20% of the mean size) in ωB97M-V, 0.55 (23%) in ωB97M(2) and 0.35 (15%) in CCSD(T). So ωB97M-V missed our pass mark (0.5 eV and 15%). On the 26 reactions by which the slabs' methods were checked, the mean absolute error was 0.72 eV (21% of the mean size) in ωB97M-V, 0.85 (25%) in ωB97M(2) and 0.32 (9.4%) in CCSD(T). On the 3 that burn ligands, the mean absolute error was 1.68 eV (2.7% of the mean size) in ωB97M-V, 1.68 (2.7%) in ωB97M(2) and 0.32 (2.1%) in CCSD(T) (on the 1 that gave a value). No scored case had Rh or Ir.", "enthalpy_at_25_°C_eV": {"CCSD(T)": -72.77, "ωB97M-V": -75.01, "ωB97M(2)": -74.58}}}, "doses": [{"dose": "MoH2(EtCp)2", "sum": "MoH2(EtCp)2(g) → Mo(s) + 2 CCCHCHCCC* + 8 H2(g)", "steps": [{"step": "MoH2(EtCp)2(g) → MoH2(EtCp)2*", "rev-vdW-DF2": [-4.77, 0.0, 3.7, 3.6, 3.6], "r²SCAN+rVV10": [-5.22, 0.0, 3.7, 3.6, 3.6], "optB88-vdW": [-4.59, 0.0, 3.7, 3.6, 3.6], "RPBE": [-2.17, 0.0, 3.7, 3.6, 3.6]}, {"step": "MoH2(EtCp)2* → MoH(EtCp)2* + H*, with no saddle by assumption", "note": "Many starts of MoH2(EtCp)2* fell apart as they relaxed on the learned potential PET-MAD, so the simulation lets it split and rejoin with no saddle, beside any path that has one. DFT didn't test that.", "reaction_energy_eV": {"rev-vdW-DF2": -0.23, "r²SCAN+rVV10": -0.28, "optB88-vdW": -0.23, "RPBE": 0.01}}, {"step": "MoH(EtCp)2* → Mo(EtCp)2* + H*", "rev-vdW-DF2": [-0.23, 0.12, 12.3, 12.5, 12.7], "r²SCAN+rVV10": [-0.26, 0.16, 11.9, 12.2, 12.3], "optB88-vdW": [-0.21, 0.11, 12.5, 12.6, 12.7], "RPBE": [-0.17, 0.04, 13.0, 13.1, 13.1], "bonds_at_the_saddle": "Mo–H 2.50 Å", "log10_prefactor": 13.6}, {"step": "Mo(EtCp)2* → Mo(cyclo[C(CHCH3)CHCHCHCH])(EtCp)* + H*", "rev-vdW-DF2": [-0.56, 0.54, 8.2, 9.1, 9.7], "r²SCAN+rVV10": [-0.62, 0.57, 8.0, 8.8, 9.5], "optB88-vdW": [-0.51, 0.59, 7.7, 8.6, 9.3], "RPBE": [-0.56, 0.56, 8.0, 8.9, 9.5], "bonds_at_the_saddle": "C–H 1.57 Å", "log10_prefactor": 13.8}, {"step": "Mo(cyclo[C(CHCH3)CHCHCHCH])(EtCp)* → Mo(EtCp)* + cyclo[C(CHCH3)CHCHCHCH]*", "rev-vdW-DF2": [-0.08, 0.56, 7.5, 8.5, 9.3], "r²SCAN+rVV10": [-0.16, 0.6, 7.1, 8.2, 9.0], "optB88-vdW": [0.02, 0.51, 8.0, 9.0, 9.6], "RPBE": [0.46, 0.49, 8.3, 9.2, 9.8], "bonds_at_the_saddle": "Mo–C 3.19 Å", "log10_prefactor": 13.5}, {"step": "Mo(EtCp)* → Mo(cyclo[C(CHCH3)CHCHCHCH])* + H*", "rev-vdW-DF2": [-0.63, 0.27, 11.0, 11.3, 11.5], "r²SCAN+rVV10": [-0.76, 0.28, 10.9, 11.2, 11.5], "optB88-vdW": [-0.54, 0.33, 10.3, 10.7, 11.1], "RPBE": [-0.39, 0.36, 10.0, 10.5, 10.8], "bonds_at_the_saddle": "C–H 1.48 Å", "log10_prefactor": 13.7}, {"step": "Mo(cyclo[C(CHCH3)CHCHCHCH])* → Mo* + cyclo[C(CHCH3)CHCHCHCH]*", "rev-vdW-DF2": [-0.04, 0.18, 11.1, 11.5, 11.7], "r²SCAN+rVV10": [-0.01, 0.22, 10.6, 11.0, 11.4], "optB88-vdW": [-0.12, 0.12, 11.7, 12.0, 12.2], "RPBE": [-0.2, 0.11, 11.9, 12.1, 12.2], "bonds_at_the_saddle": "Mo–C 3.06 Å", "log10_prefactor": 13.0}, {"step": "cyclo[C(CHCH3)CHCHCHCH]* → cyclo[C(CHCH2)CHCHCHCH]* + H*", "times": "2", "rev-vdW-DF2": [-0.79, 0.33, 10.6, 11.0, 11.3], "r²SCAN+rVV10": [-0.88, 0.3, 10.9, 11.2, 11.5], "optB88-vdW": [-0.74, 0.41, 9.8, 10.3, 10.7], "RPBE": [-0.67, 0.39, 10.0, 10.5, 10.9], "bonds_at_the_saddle": "C–H 1.51 Å", "log10_prefactor": 13.9}, {"step": "cyclo[C(CHCH2)CHCHCHCH]* → cyclo[C(CHCH)CHCHCHCH]* + H*", "times": "2", "rev-vdW-DF2": [-0.38, 0.72, 6.7, 7.8, 8.6], "r²SCAN+rVV10": [-0.45, 0.72, 6.7, 7.8, 8.6], "optB88-vdW": [-0.33, 0.79, 5.9, 7.1, 8.0], "RPBE": [-0.32, 0.76, 6.2, 7.4, 8.2], "bonds_at_the_saddle": "C–H 1.45 Å", "log10_prefactor": 14.1}, {"step": "cyclo[C(CHCH)CHCHCHCH]* → cyclo[C(CHC)CHCHCHCH]* + H*", "times": "2", "rev-vdW-DF2": [-0.25, 0.64, 7.3, 8.4, 9.1], "r²SCAN+rVV10": [-0.31, 0.71, 6.6, 7.8, 8.6], "optB88-vdW": [-0.25, 0.63, 7.5, 8.5, 9.2], "RPBE": [-0.24, 0.62, 7.5, 8.6, 9.3], "bonds_at_the_saddle": "C–H 1.72 Å", "log10_prefactor": 14.0}, {"step": "cyclo[C(CHC)CHCHCHCH]* → cyclo[C(CC)CHCHCHCH]* + H*", "times": "2", "rev-vdW-DF2": [-0.19, 0.79, 6.1, 7.4, 8.3], "r²SCAN+rVV10": [-0.27, 0.79, 6.1, 7.3, 8.2], "optB88-vdW": [-0.15, 0.85, 5.4, 6.8, 7.8], "RPBE": [-0.15, 0.84, 5.6, 6.9, 7.9], "bonds_at_the_saddle": "C–H 1.52 Å", "log10_prefactor": 14.3}, {"step": "cyclo[C(CC)CHCHCHCH]* → CHCHCHCHCCC*", "times": "2", "rev-vdW-DF2": [-0.13, 0.93, 4.0, 5.6, 6.8], "r²SCAN+rVV10": [-0.21, 0.94, 3.9, 5.6, 6.7], "optB88-vdW": [-0.09, 0.98, 3.5, 5.3, 6.5], "RPBE": [-0.11, 0.97, 3.6, 5.3, 6.5], "bonds_at_the_saddle": "C–C 2.00 Å", "log10_prefactor": 13.8}, {"step": "CHCHCHCHCCC* → CCHCHCHCCC* + H*", "times": "2", "rev-vdW-DF2": [-0.43, 0.42, 9.8, 10.4, 10.9], "r²SCAN+rVV10": [-0.51, 0.44, 9.7, 10.3, 10.8], "optB88-vdW": [-0.43, 0.45, 9.5, 10.2, 10.7], "RPBE": [-0.44, 0.44, 9.6, 10.3, 10.8], "bonds_at_the_saddle": "C–H 1.55 Å", "log10_prefactor": 14.1}, {"step": "CCHCHCHCCC* → CCCHCHCCC* + H*", "times": "2", "rev-vdW-DF2": [-0.52, 0.51, 8.5, 9.3, 9.8], "r²SCAN+rVV10": [-0.63, 0.48, 8.8, 9.5, 10.0], "optB88-vdW": [-0.48, 0.57, 7.9, 8.8, 9.4], "RPBE": [-0.45, 0.61, 7.4, 8.4, 9.1], "bonds_at_the_saddle": "C–H 1.51 Å", "log10_prefactor": 13.8}, {"step": "2 H* → H2*, with no saddle by assumption", "times": "8", "note": "Many starts of H2* fell apart as they relaxed on the learned potential PET-MAD, so the simulation lets it split and rejoin with no saddle, beside any path that has one. DFT didn't test that.", "reaction_energy_eV": {"rev-vdW-DF2": 1.01, "r²SCAN+rVV10": 1.13, "optB88-vdW": 0.99, "RPBE": 0.95}}, {"step": "H2* → H2(g)", "times": "8", "rev-vdW-DF2": [0.4, 0.4, 10.5, 11.1, 11.6], "r²SCAN+rVV10": [0.49, 0.49, 9.5, 10.3, 10.9], "optB88-vdW": [0.35, 0.35, 11.0, 11.6, 11.9], "RPBE": [0.21, 0.21, 12.6, 12.8, 13.0], "log10_prefactor": 14.7}, {"step": "Mo* → Mo(s)", "reaction_energy_eV": {"rev-vdW-DF2": -1.12, "r²SCAN+rVV10": -1.18, "optB88-vdW": -1.03, "RPBE": -0.99}}]}, {"dose": "O3", "sum": "2 CCCHCHCCC* + 28/3 O3(g) → 14 CO2(g) + 2 H2(g)", "steps": [{"step": "CCCHCHCCC* → CCHCHCC* + C2*", "times": "2", "rev-vdW-DF2": [-0.55, 1.05, 2.3, 4.2, 5.5], "r²SCAN+rVV10": [-0.58, 1.12, 1.5, 3.5, 5.0], "optB88-vdW": [-0.6, 1.03, 2.5, 4.3, 5.7], "RPBE": [-0.58, 1.09, 1.8, 3.8, 5.2], "bonds_at_the_saddle": "C–C 2.22 Å", "log10_prefactor": 13.4}, {"step": "CCHCHCC* → CHCC* + CHC*", "times": "2", "rev-vdW-DF2": [-0.28, 1.07, 2.7, 4.6, 5.9], "r²SCAN+rVV10": [-0.41, 1.03, 3.1, 4.9, 6.1], "optB88-vdW": [-0.2, 1.16, 1.7, 3.7, 5.1], "RPBE": [-0.21, 1.17, 1.6, 3.6, 5.1], "bonds_at_the_saddle": "C–C 1.90 Å", "log10_prefactor": 13.9}, {"step": "O3(g) → 3 O*", "times": "28/3", "note": "No minimum was found for O3*, whose pieces stand for it.", "rev-vdW-DF2": [-14.06, 0.0, 5.1, 5.0, 5.0], "r²SCAN+rVV10": [-15.0, 0.0, 5.1, 5.0, 5.0], "optB88-vdW": [-14.25, 0.0, 5.1, 5.0, 5.0], "RPBE": [-12.78, 0.0, 5.1, 5.0, 5.0]}, {"step": "CHCC* → C2* + CH*", "times": "2", "rev-vdW-DF2": [-0.85, 0.48, 8.3, 9.1, 9.8], "r²SCAN+rVV10": [-0.97, 0.49, 8.2, 9.1, 9.7], "optB88-vdW": [-0.89, 0.47, 8.4, 9.2, 9.8], "RPBE": [-0.89, 0.48, 8.3, 9.2, 9.8], "bonds_at_the_saddle": "C–C 1.95 Å", "log10_prefactor": 13.4}, {"step": "CHC* → C2* + H*", "times": "2", "rev-vdW-DF2": [-0.15, 1.0, 3.8, 5.5, 6.6], "r²SCAN+rVV10": [-0.21, 1.02, 3.6, 5.3, 6.5], "optB88-vdW": [-0.14, 1.05, 3.3, 5.1, 6.3], "RPBE": [-0.1, 1.05, 3.3, 5.0, 6.3], "bonds_at_the_saddle": "C–H 1.39 Å", "log10_prefactor": 14.3}, {"step": "C2* + O* → CCO*", "times": "6", "rev-vdW-DF2": [2.17, 2.7, -15.2, -10.2, -6.7], "r²SCAN+rVV10": [2.36, 2.87, -17.0, -11.7, -8.0], "optB88-vdW": [2.22, 2.74, -15.7, -10.6, -7.0], "RPBE": [1.98, 2.7, -15.2, -10.2, -6.7], "bonds_at_the_saddle": "C–O 1.58 Å", "log10_prefactor": 13.5}, {"step": "CCO* → CO* + C*", "times": "6", "rev-vdW-DF2": [-0.3, 0.84, 4.9, 6.4, 7.5], "r²SCAN+rVV10": [-0.37, 0.89, 4.4, 6.1, 7.2], "optB88-vdW": [-0.3, 0.79, 5.4, 6.9, 7.9], "RPBE": [-0.23, 0.64, 7.0, 8.2, 9.1], "bonds_at_the_saddle": "C–C 1.78 Å", "log10_prefactor": 13.9}, {"step": "CH* + O* → HCO*", "times": "2", "rev-vdW-DF2": [1.84, 2.14, -9.7, -5.7, -2.9], "r²SCAN+rVV10": [2.01, 2.3, -11.4, -7.1, -4.1], "optB88-vdW": [1.86, 2.13, -9.7, -5.7, -2.9], "RPBE": [1.83, 2.15, -9.9, -5.8, -3.0], "bonds_at_the_saddle": "C–O 1.76 Å", "log10_prefactor": 13.1}, {"step": "HCO* → CO* + H*", "times": "2", "rev-vdW-DF2": [-0.12, 0.67, 7.5, 8.6, 9.4], "r²SCAN+rVV10": [-0.16, 0.69, 7.3, 8.4, 9.2], "optB88-vdW": [-0.1, 0.7, 7.2, 8.3, 9.2], "RPBE": [-0.27, 0.53, 9.0, 9.8, 10.4], "bonds_at_the_saddle": "C–H 1.42 Å", "log10_prefactor": 14.5}, {"step": "C* + O* → CO*", "times": "6", "rev-vdW-DF2": [1.73, 2.56, -13.8, -9.0, -5.7], "r²SCAN+rVV10": [1.88, 2.79, -16.1, -11.0, -7.4], "optB88-vdW": [1.71, 2.54, -13.5, -8.8, -5.5], "RPBE": [1.4, 2.42, -12.3, -7.8, -4.7], "bonds_at_the_saddle": "C–O 1.88 Å", "log10_prefactor": 13.5}, {"step": "CO* + O* → CO2*", "times": "14", "rev-vdW-DF2": [1.47, 1.74, -5.9, -2.7, -0.4], "r²SCAN+rVV10": [1.56, 1.86, -7.2, -3.8, -1.3], "optB88-vdW": [1.51, 1.76, -6.1, -2.8, -0.5], "RPBE": [1.58, 1.77, -6.2, -2.9, -0.6], "bonds_at_the_saddle": "C–O 1.66 Å", "log10_prefactor": 12.6}, {"step": "CO2* → CO2(g)", "times": "14", "rev-vdW-DF2": [1.55, 1.55, 0.1, 3.0, 5.0], "r²SCAN+rVV10": [1.77, 1.77, -2.2, 1.0, 3.3], "optB88-vdW": [1.54, 1.54, 0.2, 3.1, 5.1], "RPBE": [0.58, 0.58, 10.5, 11.6, 12.3], "log10_prefactor": 16.7}, {"step": "2 H* → H2*, with no saddle by assumption", "times": "2", "values": "as above"}, {"step": "H2* → H2(g)", "times": "2", "values": "as above"}]}]}, "competing_reactions": {"fastest_steps_of_each_reactant_and_ligand": {"MoH2(EtCp)2*": [{"step": "MoH2(EtCp)2* → MoH(EtCp)2* + H*, with no saddle by assumption", "values": "as above"}, {"step": "MoH2(EtCp)2* → MoH(EtCp)2* + H*", "rev-vdW-DF2": [-0.23, 0.16, 12.0, 12.3, 12.4], "r²SCAN+rVV10": [-0.28, 0.18, 11.8, 12.1, 12.3], "optB88-vdW": [-0.23, 0.16, 12.0, 12.2, 12.4], "RPBE": [0.01, 0.21, 11.4, 11.8, 12.0], "bonds_at_the_saddle": "Mo–H 2.29 Å", "log10_prefactor": 13.6}, {"step": "MoH2(EtCp)2* → MoH2(cyclo[C(CHCH3)CHCHCHCH])(EtCp)* + H*", "rev-vdW-DF2": [-0.75, 0.3, 10.7, 11.0, 11.3], "r²SCAN+rVV10": [-0.9, 0.3, 10.7, 11.1, 11.3], "optB88-vdW": [-0.67, 0.35, 10.2, 10.6, 11.0], "RPBE": [-0.26, 0.48, 8.8, 9.5, 10.0], "bonds_at_the_saddle": "C–H 1.46 Å", "log10_prefactor": 13.7}, {"step": "MoH2(EtCp)2* → MoH2(EtCp)2(g)", "rev-vdW-DF2": [4.77, 4.77, -33.8, -24.7, -18.4], "r²SCAN+rVV10": [5.22, 5.22, -38.6, -28.7, -21.8], "optB88-vdW": [4.59, 4.59, -31.9, -23.1, -17.0], "RPBE": [2.17, 2.17, -6.1, -1.9, 1.1], "log10_prefactor": 17.2}], "H2*": [{"step": "H2* → 2 H*", "rev-vdW-DF2": [-1.01, 0.07, 12.9, 12.9, 13.0], "r²SCAN+rVV10": [-1.13, 0.05, 13.0, 13.1, 13.1], "optB88-vdW": [-0.99, 0.09, 12.7, 12.8, 12.8], "RPBE": [-0.95, 0.07, 12.9, 12.9, 12.9], "bonds_at_the_saddle": "H–H 1.02 Å", "log10_prefactor": 13.5}, {"step": "H2* → H2(g)", "values": "as above"}], "(EtCp)*": [{"step": "(EtCp)* → cyclo[C(CHCH3)CHCHCHCH]* + H*", "rev-vdW-DF2": [-0.65, 0.12, 12.7, 12.7, 12.7], "r²SCAN+rVV10": [-0.78, 0.1, 12.9, 12.9, 12.9], "optB88-vdW": [-0.57, 0.17, 12.2, 12.3, 12.4], "RPBE": [-0.25, 0.35, 10.3, 10.8, 11.1], "bonds_at_the_saddle": "C–H 1.47 Å", "log10_prefactor": 13.8}, {"step": "(EtCp)* → cyclo[C(CH2CH2)CHCHCHCH]* + H*", "rev-vdW-DF2": [-0.56, 0.66, 6.9, 7.8, 8.5], "r²SCAN+rVV10": [-0.67, 0.68, 6.7, 7.6, 8.3], "optB88-vdW": [-0.47, 0.73, 6.2, 7.2, 8.0], "RPBE": [-0.12, 0.99, 3.4, 4.9, 6.0], "bonds_at_the_saddle": "C–H 1.56 Å", "log10_prefactor": 13.6}, {"step": "(EtCp)* + O* → cyclo[C(CHCH3)CHCHCHCH]* + OH*", "rev-vdW-DF2": [0.46, 1.12, 2.3, 4.1, 5.4], "r²SCAN+rVV10": [0.39, 1.13, 2.2, 4.1, 5.4], "optB88-vdW": [0.54, 1.19, 1.5, 3.5, 4.9], "RPBE": [0.85, 1.41, -0.8, 1.5, 3.2], "bonds_at_the_saddle": "C–H 1.59 Å, H–O 1.18 Å", "log10_prefactor": 14.0}]}, "the_precursor_alone": {"about": "One dose and purge of the precursor on the clean face at 400 °C, in rev-vdW-DF2's simulation.", "gases_given_off_less_taken_up_per_nm2": {"H2(g)": 13, "MoH2(EtCp)2(g)": -1.6}, "left_on_each_nm2": {"CCCHCHCCC*": 2.4, "C2*": 1.9, "C*": 0.47, "CCCHCHCC*": 0.097}, "one_of_its_routes": "MoH2(EtCp)2(g) → Mo(s) + 2 CCCHCHCCC* + 8 H2(g)", "steps": [{"step": "MoH2(EtCp)2(g) → MoH2(EtCp)2*", "values": "as above"}, {"step": "MoH2(EtCp)2* → MoH(EtCp)2* + H*, with no saddle by assumption", "values": "as above"}, {"step": "MoH(EtCp)2* → Mo(EtCp)2* + H*", "values": "as above"}, {"step": "Mo(EtCp)2* → Mo(cyclo[C(CHCH3)CHCHCHCH])(EtCp)* + H*", "values": "as above"}, {"step": "Mo(cyclo[C(CHCH3)CHCHCHCH])(EtCp)* → Mo(EtCp)* + cyclo[C(CHCH3)CHCHCHCH]*", "values": "as above"}, {"step": "Mo(EtCp)* → Mo(cyclo[C(CHCH3)CHCHCHCH])* + H*", "values": "as above"}, {"step": "Mo(cyclo[C(CHCH3)CHCHCHCH])* → Mo* + cyclo[C(CHCH3)CHCHCHCH]*", "values": "as above"}, {"step": "cyclo[C(CHCH3)CHCHCHCH]* → cyclo[C(CHCH2)CHCHCHCH]* + H*", "times": "2", "values": "as above"}, {"step": "cyclo[C(CHCH2)CHCHCHCH]* → cyclo[C(CHCH)CHCHCHCH]* + H*", "times": "2", "values": "as above"}, {"step": "cyclo[C(CHCH)CHCHCHCH]* → cyclo[C(CHC)CHCHCHCH]* + H*", "times": "2", "values": "as above"}, {"step": "cyclo[C(CHC)CHCHCHCH]* → cyclo[C(CC)CHCHCHCH]* + H*", "times": "2", "values": "as above"}, {"step": "cyclo[C(CC)CHCHCHCH]* → CHCHCHCHCCC*", "times": "2", "values": "as above"}, {"step": "CHCHCHCHCCC* → CCHCHCHCCC* + H*", "times": "2", "values": "as above"}, {"step": "CCHCHCHCCC* → CCCHCHCCC* + H*", "times": "2", "values": "as above"}, {"step": "2 H* → H2*, with no saddle by assumption", "times": "8", "values": "as above"}, {"step": "H2* → H2(g)", "times": "8", "values": "as above"}, {"step": "Mo* → Mo(s)", "values": "as above"}]}, "by_thermodynamics": {"about": "Each reactant's most favourable overall reaction by itself or with the film, whatever its rate, among the calculated solids and this network's gases, by rev-vdW-DF2's free energy at 300 °C.", "MoH2(EtCp)2": {"reaction": "27 Mo(s) + MoH2(EtCp)2(g) → 14 Mo2C(s) + 10 H2(g)", "electronic energy, and free energy at 200, 300 and 400 °C with each gas at 1 bar, in eV": {"rev-vdW-DF2": [-7.38, -14.75, -15.79, -16.87], "r²SCAN+rVV10": [-5.66, -13.03, -14.07, -15.15], "optB88-vdW": [-6.74, -14.11, -15.15, -16.23], "RPBE": [-3.72, -11.09, -12.13, -13.21]}, "agreement": "The functionals agree on the sign at 300 °C, where they differ by up to 3.66 eV, or 26% of its mean size."}, "O3": {"reaction": "3/2 Mo(s) + O3(g) → 3/2 MoO2(s)", "electronic energy, and free energy at 200, 300 and 400 °C with each gas at 1 bar, in eV": {"rev-vdW-DF2": [-10.72, -9.65, -9.43, -9.23], "r²SCAN+rVV10": [-11.53, -10.45, -10.24, -10.03], "optB88-vdW": [-11.21, -10.13, -9.92, -9.71], "RPBE": [-9.26, -8.18, -7.97, -7.76]}, "agreement": "The functionals agree on the sign at 300 °C, where they differ by up to 2.27 eV, or 24% of its mean size."}, "H2": "none"}, "decomposition_in_the_gas": {"method": "Single points in Gaussian bases in our DFT code, on PBE0-D3(BJ) structures, for the single steps that a search with the learned potential OrbMol-v2 found likeliest. Saddles have transition-state theory's rates, and bonds that break without one a ceiling, from rejoining at every collision. The rates are for 10 Pa of the vapour in 100 Pa of N2, and are forward ones alone, so less is lost where the products rejoin. Surfaces, chains and routes of several steps aren't counted, and can be far faster. Against 5 measured rates of silanes' and aluminium alkyls' eliminations at high pressure, the rates were off by a mean factor of 18.1 in ωB97M-V, 19.8 in PBE0-D3(BJ) and 86.0 in r²SCAN-D4. As free-energy barriers, in ωB97M-V, 8 differences between them of over 0.2 eV (0.68 on average) were 29% off, and 100% had the right sign. So ωB97M-V missed our pass mark (tenfold, with differences under 50% off and 85% right in sign). No transition metal's rate was checked, nor the slowing at low pressure. These rates aren't in the simulation.", "MoH2(EtCp)2": {"fastest_at_400_°C": "MoH2(EtCp)2 → Mo(EtCp)2 + H2", "doubts": ["Some of these results are doubtful; see the notes after them."], "log10 of a ceiling on the calculated channels' forward rate per second at 200, 300 and 400 °C": {"ωB97M-V": [5.8, 6.7, 6.8], "PBE0-D3(BJ)": [5.5, 6.7, 6.8], "r²SCAN-D4": [5.2, 6.6, 6.8], "ωB97M(2)": [2.7, 5.3, 6.6]}, "notes_on_the_results": {"doubts": ["The fastest channel, MoH2(EtCp)2 → Mo(EtCp)2 + H2, needs a change of spin, so its real rate may be lower by many powers of ten."]}}, "O3": {"fastest_at_400_°C": "O3 → O2 + O", "log10 of a ceiling on the calculated channels' forward rate per second at 200, 300 and 400 °C": {"ωB97M-V": [0.5, 1.8, 2.7], "PBE0-D3(BJ)": [0.5, 1.8, 2.7], "r²SCAN-D4": [-1.4, 0.2, 1.4], "ωB97M(2)": [0.3, 1.6, 2.5], "CCSD(T)": [-1.6, 0.1, 1.3]}}, "H2": {"fastest_at_400_°C": "H2 → 2 H", "log10 of a ceiling on the calculated channels' forward rate per second at 200, 300 and 400 °C": {"ωB97M-V": [-39.8, -31.6, -25.8], "PBE0-D3(BJ)": [-38.0, -30.1, -24.5], "r²SCAN-D4": [-39.4, -31.3, -25.6], "ωB97M(2)": [-39.8, -31.6, -25.8], "CCSD(T)": [-40.2, -31.9, -26.1]}}}}, "simulated_growth": {"about": "Simulated every 25 °C. Growth is the metal's atoms a nm² in the last cycle, and counts from 0.15. It's unlimited, as in chemical vapour deposition, if it's over 30 or if a dose of the precursor by itself still deposits over a quarter as much after 200 to 1,900 s of it, on the shared steps, which lack any traps or routes that this cycle's add. That deposit may then still be changing, by tenfold or more. What one reactant deposits otherwise is named at about that share, and etching is a net loss of the metal. Such rates assume an endless supply of gas. Self-limited growth needn't be saturated, since the cycle may clear the residues that stop a reactant by itself. A window is where growth is self-limited, the metal's share of the deposit is within 9 at.% of the film's, the precursor doesn't go on depositing with its residues, and no foreign solid is named. One is named only if it's favoured at the end of every dose (in unlimited growth, of the precursor's), among the elements and the incomplete set of compounds, nearly all binary, that were calculated. The face also has to hold over one atom a nm² of each of its foreign elements, even if only in whole ligands, so a solid may be favoured within a window too. Of several, the one that gains most for each of its atoms is named, though another may be more stable. Wherever growth passed those tests as self-limited, up to five cycles were also run with the precursor's dose 100 times as long, and likewise with that of any co-reactant with Al or Zn. The precursor's part of a deposit is its metal, and that co-reactant's is all the rest. Unless that part was then under 4.5 atoms a nm², or under 7.5 times the usual growth, whole runs followed with the dose 10 and 100 times as long, and one that swings gives its mean. A rise from one length to the next is steep if each usual dose's length adds over 0.15 atoms a nm², and over a quarter of the usual growth. Growth doesn't count as self-limited where that part passes 45 atoms a nm² (80 for the precursor on a metal, with a co-reactant of Si or B, or with one of Al or Zn where the precursor alone deposits under 0.15) with or after a steep rise, even if it then levels off. Where the hundredfold dose gave under 45, but over 13.5 and over 22.5 times the usual growth, a dose 1,000 times as long was run too, which counts only if its own rise is steep. All those runs start from the clean face, which a longer dose can poison sooner, so a rise can be missed. The amounts are given up to 400 °C, and not for the further runs. All four functionals put every checked deposition from a halide, a carbonyl or RuO4 too far uphill, by about half of its enthalpy's mean size, so a lack of growth, or etching, may be false even where they agree.", "doubt": "As the precursor lands, a ligand already lets go of much of its hold on the metal, so its binding includes that, and its first barriers aren't those of the whole molecule. Whether a search finds such a form is partly chance, and can make similar precursors' binding differ by over 2 eV. The precursor's carbon has no sink in the model's main runs, so any that stays shuts the face, and limits the growth by assumption. A lack of deposition by the precursor alone, or a window's upper end, is therefore no sign that it's stable. In the other limit, if its carbon can also become graphite with no barrier, which may be too easy, the precursor alone first goes on depositing at 200 °C in rev-vdW-DF2. Only bare C atoms and chains become graphite, so any other fragments can jam the face, and delay that by over 100 K. Near or below the simulated amounts of O*, DFT's layers rebuild the face or react, so their saturation is unsure, and a real face may go on reacting. Whether rev-vdW-DF2 has a window rests on which adsorbates are assumed to crowd each other.", "rev-vdW-DF2": {"outcomes": {"50 to 275 °C": "no growth of Mo, with solid MoO2 favoured", "300 to 375 °C": "self-limited growth, with solid MoO2 favoured", "400 to 650 °C": "self-limited growth"}, "°C": [100, 150, 200, 250, 300, 350, 400], "Mo in a cycle": [0, 0, 0, 0, 1.7, 1.7, 1.6], "Mo from the precursor alone, with no sink for its carbon": [0, 0, 0, 0, 0, 0, 0], "Mo from the precursor alone, if its residues can form solids, and its carbon graphite, with no barrier": [0, 0, 0.97, 1.9, 5.7, 57, 470], "still_changing_in_the_last_cycle": "275 °C", "earlier_cycles_that_did_grow_where_the_last_doesn't,_if_ten_or_more": {"250 °C": 19, "275 °C": 93}, "C left in broken ligands by its first dose": [24, 24, 25, 25, 25, 24, 22], "at_275_°C_where_the_cycles_give_no_growth": {"left_on_each_nm2": {"O*": 14, "MoO(EtCp)*": 1.9}, "most_limiting_step": "2 OH* → H2O* + O*, in the dose and purge of H2. Its barrier on the bare face is 0.55 eV. Made ten times faster both ways, it raises the growth a few cycles later from 0.0037 to 0.48, the most of 4 tried that pile up no residue. Over the last 20 of 200 more cycles the mean growth is 1.4 with that haste, and 7.4e-06 without."}}, "r²SCAN+rVV10": {"outcomes": {"50 to 275 °C": "no growth of Mo, with solid MoO2 favoured", "300 to 400 °C": "self-limited growth, with solid MoO2 favoured", "425 to 650 °C": "self-limited growth"}, "°C": [100, 150, 200, 250, 300, 350, 400], "Mo in a cycle": [0, 0.025, 0, 0, 0.63, 1.7, 1.6], "Mo from the precursor alone, with no sink for its carbon": [0, 0, 0, 0, 0, 0, 0], "Mo from the precursor alone, if its residues can form solids, and its carbon graphite, with no barrier": [0, 0, 0, 1.8, 2.0, 6.0, 48], "still_changing_in_the_last_cycle": "275 to 300 °C", "earlier_cycles_that_did_grow_where_the_last_doesn't,_if_ten_or_more": {"175 °C": 11, "275 °C": 78}, "C left in broken ligands by its first dose": [23, 24, 24, 25, 25, 24, 22], "at_275_°C_where_the_cycles_give_no_growth": {"left_on_each_nm2": {"O*": 14, "MoO(EtCp)*": 2.0, "H*": 0.57}, "most_limiting_step": "MoH(EtCp)* → MoH* + (EtCp)*, in the dose and purge of MoH2(EtCp)2. Its barrier on the bare face is 0.49 eV. Made ten times faster both ways, it raises the growth a few cycles later from 0.00027 to 0.00048, the most of 41 tried that pile up no residue. Over the last 20 of 200 more cycles the mean growth is 5.9e-05 with that haste, and 2.3e-06 without."}}, "optB88-vdW": {"outcomes": {"50 to 325 °C": "no growth of Mo, with solid MoO2 favoured", "350 to 375 °C": "self-limited growth, with solid MoO2 favoured", "400 to 650 °C": "self-limited growth"}, "°C": [100, 150, 200, 250, 300, 350, 400], "Mo in a cycle": [0, 0, 0, 0, 0, 1.7, 1.6], "Mo from the precursor alone, with no sink for its carbon": [0, 0, 0, 0, 0, 0, 0], "Mo from the precursor alone, if its residues can form solids, and its carbon graphite, with no barrier": [0, 0, 0.41, 1.8, 3.1, 25, 210], "still_changing_in_the_last_cycle": "325 °C", "earlier_cycles_that_did_grow_where_the_last_doesn't,_if_ten_or_more": {"325 °C": 85}, "C left in broken ligands by its first dose": [24, 24, 25, 25, 25, 24, 22], "at_325_°C_where_the_cycles_give_no_growth": {"left_on_each_nm2": {"O*": 14, "MoO(EtCp)*": 2.0}, "most_limiting_step": "2 OH* → H2O* + O*, in the dose and purge of H2. Its barrier on the bare face is 0.58 eV. Made ten times faster both ways, it raises the growth a few cycles later from 1.9e-05 to 0.9, the most of 2 tried that pile up no residue. Over the last 20 of 200 more cycles the mean growth is 1.7 with that haste, and 3e-06 without."}}, "RPBE": {"outcomes": {"50 to 225 °C": "no growth of Mo, with solid Mo4O11 favoured", "250 °C": "no growth of Mo, with solid Mo4O11 favoured; the precursor by itself deposits more if its residues can form Mo2C", "275 to 400 °C": "self-limited growth; the precursor by itself deposits more if its residues can form Mo2C", "425 to 500 °C": "growth; the deposit rises steeply with a longer dose of MoH2(EtCp)2, to several layers; the precursor by itself deposits more if its residues can form Mo2C", "525 to 650 °C": "unlimited growth, with solid Mo2C favoured; the precursor by itself deposits more if its residues can form Mo2C"}, "°C": [100, 150, 200, 250, 300, 350, 400], "Mo in a cycle": [0, 0, 0, 0, 14, 3.1, 2.9], "Mo from the precursor alone, with no sink for its carbon": [0.14, 0.048, 0.032, 0, 0, 0, 0], "the same if its residues can form solids": [0.14, 0.021, 0, 7.5, 8.7, 92, 820], "Mo from the precursor alone, if its residues can form solids, and its carbon graphite, with no barrier": [0.024, 46, 110, 440, 5300, 45000, 87000], "still_changing_in_the_last_cycle": "250 to 300 °C", "earlier_cycles_that_did_grow_where_the_last_doesn't,_if_ten_or_more": {"175 °C": 34, "200 °C": 45, "225 °C": 59, "250 °C": 78}, "C left in broken ligands by its first dose": [15, 13, 13, 13, 14, 14, 12], "at_250_°C_where_the_cycles_give_no_growth": {"left_on_each_nm2": {"O*": 14, "MoO(EtCp)*": 2.0}, "most_limiting_step": "Mo(EtCp)* → Mo* + (EtCp)*, in the dose and purge of MoH2(EtCp)2. Its barrier on the bare face is 0.04 eV. Made ten times faster both ways, it raises the growth a few cycles later from 7e-06 to 1.3e-05, the most of 1 tried that pile up no residue. Over the last 20 of 200 more cycles the mean growth is 5.2e-06 with that haste, and 7.6e-07 without. It makes a bare adatom, which real growth may not need."}}, "rev-vdW-DF2, if every adsorbate crowds every other": {"50 °C": "no growth of Mo, with solid MoO2 favoured", "75 to 200 °C": "no growth of Mo, with solid C favoured", "225 °C": "no growth of Mo, with solid MoO2 favoured", "250 to 275 °C": "no growth of Mo, with solid C favoured", "300 to 650 °C": "no growth of Mo, with solid MoO2 favoured"}}, "one_simulated_cycle": {"about": "Cycle 3 of rev-vdW-DF2's simulation at 400 °C, on each nm². Only the largest amounts are given.", "doses": [{"dose": "MoH2(EtCp)2", "gases_given_off_less_taken_up": {"H2(g)": 13, "MoH2(EtCp)2(g)": -1.6, "CO(g)": 0.032}, "left_after_its_purge": {"O*": 14, "CCCHCHCCC*": 2.4, "C2*": 1.9, "C*": 0.46, "CCCHCHCC*": 0.1}}, {"dose": "O3", "gases_given_off_less_taken_up": {"O2(g)": 22000000, "O3(g)": -15000000, "CO2(g)": 22, "H2(g)": 2.5}, "left_after_its_purge": {"O*": 15}}, {"dose": "H2", "gases_given_off_less_taken_up": {"H2(g)": -1.1, "H2O(g)": 1.1}, "left_after_its_purge": {"O*": 14}}]}, "simulated_window_up_to_400_°C": {"rev-vdW-DF2": "400 °C", "r²SCAN+rVV10": "none", "optB88-vdW": "400 °C", "RPBE": "none", "agreement": "The functionals disagree on whether there is one.", "rev-vdW-DF2, if every adsorbate crowds every other": "none", "what the precursor's own deposition leaves of each window if its carbon can also become graphite with no barrier": {"rev-vdW-DF2": "none", "optB88-vdW": "none"}, "caveat": "Within rev-vdW-DF2's window, a long dose of the precursor by itself favours solid C. It might go on decomposing on that solid, which the model can't show, so a real window may end far lower.", "solids_within_a_cycle": "At 400 °C rev-vdW-DF2 favours solid C after MoH2(EtCp)2, by 0.52 eV an atom; and MoO2 after O3, by 1.65 eV an atom; and MoO2 after H2, by 0.09 eV an atom. The model keeps such atoms on top, for another dose to remove, so a real film may be less pure, or that solid.", "self-limited growth, without the window's other conditions": {"rev-vdW-DF2": "300 to 400 °C", "r²SCAN+rVV10": "300 to 400 °C", "optB88-vdW": "350 to 400 °C", "RPBE": "275 to 400 °C"}}}